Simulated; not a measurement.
{"formula": "Fe2TiO4", "space_group": "Pnma", "property": "relaxed structure and ground state", "method": {"name": "r²SCAN+U (U = 2.5 eV on Fe and 1.4 eV on Ti)", "program": "dft", "in_general": "The crystal is relaxed with density functional theory in a plane-wave PAW code, using r²SCAN+U, with spin. That is r²SCAN, a meta-GGA functional, with Dudarev's U of 1.4 eV on Ti, 1 eV on V, 1 eV on Cr, 1.7 eV on Mn, 2.5 eV on Fe, 2.3 eV on Co, 2.4 eV on Ni, 2.7 eV on Mo and 3 eV on W. DFT starts from a learned potential's guess (PET-MAD or PET-OMat) where that lies near the starting structure, and from the starting structure too where the guess goes far. A few collinear magnetic orders are tried wherever a moment survives, and the relaxation keeps the starting symmetry unless such an order, or an order of the orbitals, lowers it. All this is at 0 K, for perfectly ordered crystals, without zero-point energy, spin–orbit coupling or long-range dispersion forces. Each U acts on the metal's d orbitals, made orthogonal to its neighbours' orbitals. Shinagawa et al. fitted the values to oxides' enthalpies and cathodes' voltages (2026, arXiv:2611.35542), and we refitted V's and Fe's to measured enthalpies, since theirs act on other orbitals and are too strong on these. With a U the d electrons can settle in several states. So where a magnetic ion's electrons have a choice of orbitals, or a magnet has little or no gap, the DFT code searches for the lowest state within the cell. Where its orbitals have less symmetry than the crystal, the atoms are free to follow. Bonding puts some charge into orbitals that are formally empty, most often under 0.4 of an electron for each orbital and spin, but up to about 0.75 in those that point at the anions around trivalent or tetravalent Mn or Ni. So a d shell's printed occupations add up to more than its ion's count, by about 0.3 for a divalent ion in an oxide, 1 for a trivalent one, 2 for a tetravalent one, and 2 to 4.5 where it is formally empty.", "caveats": ["The reference energies of O₂, F₂, Cl₂ and each metal with a U, and most values of U, were fitted to measured formation enthalpies, which may have included this crystal's.", "Iron's U was chosen here to suit measured enthalpies, one measured voltage and the measured band gap of Fe₂O₃.", "The real crystal is a cubic inverse spinel, with Ti and Fe mixed on the octahedral sites. This is an ordered model of it, in Imma, whose a and b axes lie at 45° to the cube's."]}, "values": {"volume_Å3_per_atom": 11.19, "density_g_per_cm3": 4.74, "formation_energy_eV_per_atom": -2.249, "band_gap_eV": 0.94, "least_direct_gap_eV": 1.05, "magnetic_order": "ferrimagnetic", "net_spin_moment_μB_per_formula_unit": 0.0, "largest_atomic_spin_moment_μB": 3.41}, "structure": {"cell": {"a": 5.971, "b": 5.915, "c": 8.872}, "sites": [["Fe", "4a", 0, 0, 0], ["Fe", "4c", 0.0182, 0.25, 0.3859], ["Ti", "4c", 0.2471, 0.25, 0.7596], ["O", "4c", 0.2584, 0.25, 0.9703], ["O", "4c", 0.2727, 0.25, 0.5287], ["O", "8d", 0.0059, 0.0257, 0.7516]], "relaxed_in": "r²SCAN+U (U = 2.5 eV on Fe and 1.4 eV on Ti)", "starting_structure": "a guess, made by putting its elements into the structure of NiFe2O4 from the Materials Project", "before_relaxation": {"space_group": "Imma", "cell": {"a": 6.054, "b": 6.057, "c": 8.507}, "sites": [["Fe", "4c", 0.25, 0.25, 0.25], ["Fe", "4e", 0, 0.25, 0.6225], ["Ti", "4a", 0, 0, 0], ["O", "8h", 0, 0.0135, 0.2477], ["O", "8i", 0.2404, 0.25, 0.0084]]}}, "notes_on_the_results": {"notes": ["Relaxed Fe₂TiO₄: space group Pnma, 28 atoms in the primitive cell, 11.19 Å³ per atom, 4.74 g/cm³", "The crystal began in space group Imma with 14 atoms in the primitive cell, and lost some of that symmetry.", "Neighbours: Fe1 has 6 O (2 at 2.02, 2 at 2.15 and 2 at 2.21 Å) [FeO₆ octahedron, angles 80 to 100°]. Fe2 has 4 O (1 at 1.98, 1 at 2.01 and 2 at 2.04 Å) [FeO₄ tetrahedron, angles 101 to 116°]. Ti has 6 O at 1.87 to 2.05 Å [TiO₆ octahedron, angles 81 to 97°]. O1 has 1 Ti at 1.87 Å and 3 Fe (1 at 2.01 and 2 at 2.15 Å). O2 has 3 Fe (1 at 1.98 and 2 at 2.02 Å) and 1 Ti at 2.05 Å. O3 has 2 Ti at 1.96 and 2.04 Å and 2 Fe at 2.04 and 2.21 Å. The shortest Fe–Fe distance is 2.96 Å, Fe–Ti 2.99 Å and Ti–Ti 2.99 Å.", "DFT ends in this structure from the starting structure.", "Formation energy: −2.249 eV per atom, from Fe's fitted energy, Ti's fitted energy and O₂'s fitted energy.", "Magnetism: ferrimagnetic, with no net moment. Spins are parallel out to 2.96 Å, and opposed in all of the Fe1–Fe2 pairs at 3.39 Å and in all at 3.58 Å. The moments within atomic spheres, whose radii are about 0.4 of each atom's shortest bond and so grow with it, are Fe1 3.41, Fe2 −3.32, O2 0.05 μB.", "This is the lowest state found from 34 collinear starts. On the structure to which parallel spins first relaxed, rougher runs with fewer k-points give the states these energies in meV per Fe, by the share of Fe–Fe pairs that are opposed: this order (none at 3.01 Å, all at 3.51 Å, all at 3.59 Å and none at 3.72 Å), −70; all at 3.01 Å, half at 3.51 Å, half at 3.59 Å and all at 3.72 Å, −47; none at 3.01 Å, all at 3.51 Å, none at 3.59 Å and all at 3.72 Å, −42; all at 3.01 Å, half at 3.51 Å, half at 3.59 Å and none at 3.72 Å, −39; parallel on Fe with Ti opposed, 0. With each relaxed and with the full k-points, this state lies 37 meV per Fe below parallel spins. The list leaves out further states, from −38 up.", "Parallel spins gain 286 meV per Fe when they start from the structure and orbitals to which an opposed order led, and the comparison allows for that.", "Occupations of the d shells' natural orbitals, out of 1 for each spin, with U = 2.5 eV on Fe and 1.4 eV on Ti: Fe1, majority 1.00 × 2, 0.99 × 2, 0.98 and minority 0.95, 0.15, 0.09, 0.05, 0.04; Fe2, majority 1.00, 0.99 × 4 and minority 0.98, 0.10, 0.09, 0.06, 0.05; Ti, majority 0.30, 0.29, 0.19, 0.18, 0.15 and minority 0.29 × 2, 0.20, 0.16, 0.13.", "These electrons may settle in several states, and this is the lowest that a search found in this cell. Their orbitals have less symmetry than the starting structure, and the atoms were free to follow. A run that starts from free atoms' orbitals, with high parallel spins, ends instead in another insulating state. Before any relaxation, that lies 6 meV per atom above the lowest state that a search of the orbitals finds.", "Band gap (r²SCAN+U): 0.94 eV, from the top of the valence bands at Γ in the spin of the positive moments to the bottom of the conduction bands at Γ in the other. The least direct gap within one spin is 1.05 eV, at Γ."]}, "run_times": {"this_calculation": ["The learned potential PET-OMat, first guess at the structure, which DFT may not use (14 atoms): 14 s on 4 vCPUs (AMD EPYC).", "r²SCAN+U single point, 30 runs: from 7 s (14 atoms, 72 k-points, light settings) to 5.8 min (14 atoms, 4×4×4 k-mesh, spin-polarised) on 4 vCPUs (Intel Xeon), summing to 31 min.", "r²SCAN+U single point, 42 runs (spin-polarised): from 28 s (14 atoms, 6×6×6 k-mesh) to 14 min (28 atoms, 147 k-points) on 16 vCPUs, summing to 75 min.", "r²SCAN+U search for the lowest filling of the orbitals, 4 runs (14 atoms, 16 k-points, spin-polarised, light settings): 7 s to 7.6 min each on 4 vCPUs (Intel Xeon), summing to 14 min.", "r²SCAN+U relaxation, 16 runs (spin-polarised): from 45 s (14 atoms, 240 k-points, 2 steps) to 2.1 h (28 atoms, 75 k-points, 26 steps) on 16 vCPUs, summing to 6.8 h.", "r²SCAN+U relaxation, 2 runs (28 atoms, 120 k-points, spin-polarised, 2 steps): 4.2 to 16 min each on 32 vCPUs.", "r²SCAN+U relaxation, with its SCF unconverged, 7 runs (spin-polarised): from 89 s (28 atoms, 36 k-points) to 15 min (28 atoms, 64 k-points, 1 step) on 16 vCPUs, summing to 38 min.", "r²SCAN+U single point, 6 runs (28 atoms, spin-polarised, light settings): from 10 s (24 k-points) to 12 min (36 k-points) on 16 vCPUs (Intel Xeon), summing to 31 min.", "r²SCAN+U relaxation, 2 runs (28 atoms, spin-polarised, 18 steps): 16 min (36 k-points) and 74 min (64 k-points) on 16 vCPUs (Intel Xeon).", "r²SCAN+U relaxation, 2 runs (28 atoms, spin-polarised, 2 steps): 9.6 min (120 k-points) and 10 min (150 k-points) on 32 vCPUs (Intel Xeon).", "r²SCAN+U relaxation, with its SCF unconverged, 3 runs (28 atoms, spin-polarised): from 6.6 min (120 k-points) to 8.7 min (64 k-points) on 16 vCPUs (Intel Xeon), summing to 24 min.", "r²SCAN+U search for the lowest filling of the orbitals (28 atoms, 8 k-points, spin-polarised, light settings): 2.6 min on 16 vCPUs (Intel Xeon).", "r²SCAN+U single point with band energies, 2 runs (28 atoms, 150 k-points, spin-polarised): 66 s (bands at 4 k-points) and 3.1 min (bands at 108 k-points) on 16 vCPUs (Intel Xeon).", "Together these used 204 vCPU-hours."]}}